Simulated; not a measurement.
{"formula": "SrCaRhSi", "space_group": "R3m", "property": "electric field gradients and quadrupole couplings", "method": {"name": "r²SCAN+rVV10", "program": "dft", "known_error": "In our tests on 74 crystals, 83 quadrupole couplings of various elements lay typically 10% from the measured ones, and within 25% four times in five, though small ones can be far off."}, "notes": ["The gradients are for atoms at rest. Vzz is the tensor's principal value of largest size. A coupling is the size of eQVzz/h, for the isotope's tabulated quadrupole moment Q (Stone, IAEA, INDC(NDS)-0833, 2021)."], "caution": "Some of these results are doubtful; see the notes after them.", "structure": {"cell": {"a": 4.118, "c": 23.892}, "sites": [["Sr", "3a", 0, 0, 0], ["Ca", "3a", 0, 0, 0.1726], ["Rh", "3a", 0, 0, 0.424], ["Si", "3a", 0, 0, 0.7583]], "relaxed_in": "r²SCAN+rVV10", "starting_structure": "a calculated one from the Alexandria database"}, "values": {"sites": {"Sr": {"Vzz_1e21_V_per_m2": -3.83, "asymmetry": 0.0, "isotope": "87Sr", "quadrupole_coupling_size_MHz": 28.3, "highest_NQR_line_MHz": 4.71}, "Ca": {"Vzz_1e21_V_per_m2": -0.16, "asymmetry": 0.0, "Vzz_axis": "along c", "isotope": "43Ca", "quadrupole_coupling_size_MHz": 0.154, "highest_NQR_line_MHz": 0.033}, "Rh": {"Vzz_1e21_V_per_m2": 6.24, "asymmetry": 0.0}, "Si": {"Vzz_1e21_V_per_m2": 4.57, "asymmetry": 0.0}}}, "ground_state": {"method": "r²SCAN+rVV10", "program": "dft", "energy_above_hull_meV_per_atom": 80, "magnetic_order": "none"}, "notes_on_the_results": {"notes": ["At Sr, Rh and Si, a coarser mesh of k-points may change the gradient by up to a quarter, or by 0.04 × 10²¹ V/m² where it is small."]}, "run_times": {"this_property": ["r²SCAN+rVV10 single point with electric field gradients, 2 runs (4 atoms): 13 s (4,000 k-points) and 23 s (10,584 k-points) on 16 vCPUs (AMD EPYC)."]}}